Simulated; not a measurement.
{"formula": "Al2SiTe6", "space_group": "C2/c", "property": "electric field gradients and quadrupole couplings", "method": {"name": "r²SCAN+rVV10", "program": "dft", "known_error": "In our tests on 74 crystals, 83 quadrupole couplings of various elements lay typically 10% from the measured ones, and within 25% four times in five, though small ones can be far off."}, "notes": ["The gradients are for atoms at rest. Vzz is the tensor's principal value of largest size. A coupling is the size of eQVzz/h, for the isotope's tabulated quadrupole moment Q (Stone, IAEA, INDC(NDS)-0833, 2021). A site's number counts its element's sites in the structure's order.", "Spin–orbit coupling is left out, which can move the gradients at and beside Te. In our tests it moved some heavy elements' by next to nothing, and Bi's in Bi₂Se₃ by over half.", "The remaining notes are on the crystal's structure and ground state.", "The gap in r²SCAN+rVV10 is typically 20 to 30% too narrow, by our tests."], "caution": "Some of these results are doubtful; see the notes after them.", "values": {"sites": {"Al": {"Vzz_1e21_V_per_m2": -2.29, "asymmetry": 0.79, "Vzz_axis": "at 26° to its shortest bond (to Te)", "isotope": "27Al", "quadrupole_coupling_size_MHz": 8.1, "highest_NQR_line_MHz": 2.22}, "Si": {"Vzz_1e21_V_per_m2": -2.15, "asymmetry": 0.7}, "Te1": {"Vzz_1e21_V_per_m2": 68.0, "asymmetry": 0.83}, "Te2": {"Vzz_1e21_V_per_m2": 46.6, "asymmetry": 0.93}, "Te3": {"Vzz_1e21_V_per_m2": 27.0, "asymmetry": 0.35}}}, "structure": {"cell": {"a": 13.654, "b": 12.999, "c": 8.544, "beta": 119.44}, "sites": [["Al", "8f", 0.2101, 0.1263, -0.0029], ["Si", "4e", 0, 0.6319, 0.25], ["Te", "8f", 0.0829, 0.0635, 0.1273], ["Te", "8f", 0.1317, 0.4663, 0.0286], ["Te", "8f", 0.144, 0.2539, 0.7176]], "relaxed_in": "r²SCAN+rVV10", "starting_structure": "a calculated one from the Alexandria database"}, "ground_state": {"method": "r²SCAN+rVV10", "program": "dft", "energy_above_hull_meV_per_atom": 119, "magnetic_order": "none"}, "notes_on_the_results": {"notes": ["By Löwdin's projections, Al's p orbital along the axis of Vzz holds 0.66 electrons, and the two across it 0.59 each on average. These counts move charge from anions to cations, so they compare only between sites with like neighbours, and to about 0.03 electron. In our tests an imbalance of under 0.2 electron followed the gradient poorly.", "Where the asymmetry is near 1, Vzz's sign and axis say little."]}, "run_times": {"this_property": ["r²SCAN+rVV10 single point with electric field gradients (18 atoms, 75 k-points): 12 s on 16 vCPUs (AMD EPYC).", "r²SCAN+rVV10 single point (18 atoms, 75 k-points): 26 s on 16 vCPUs (AMD EPYC).", "Together these used 10 vCPU-minutes."]}}